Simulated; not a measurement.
{"formula": "Ta3W2", "space_group": "I4/mmm", "property": "plasma frequency and Fermi velocity", "method": {"name": "r²SCAN", "program": "The DFT code and BoltzTraP2 26.3.1", "known_error": "In our tests on 28 metals, its plasma frequencies missed the measured ones by 13% in the median and were mostly too high, most of all in the magnets Fe and FeSn, at 1.7 and 2.6 times the measured."}, "notes": ["BoltzTraP2 interpolated the bands from 212 irreducible k-points. The sums over the Fermi surface are at 300 K, without spin–orbit coupling. The plasma frequency is Drude's, unscreened. All electrons are taken to have one mean free path λ, which isn't calculated. Correlations that make electrons heavier are left out."], "structure": {"cell": {"a": 3.241, "c": 16.232}, "sites": [["Ta", "2a", 0, 0, 0], ["Ta", "4e", 0, 0, 0.1961], ["W", "4e", 0, 0, 0.4]], "relaxed_in": "r²SCAN", "starting_structure": "a calculated one from the Alexandria database"}, "values": {"plasma_frequency_eV": 6.99, "rms_fermi_velocity_1e5_m_per_s": 6.09, "resistivity_times_mean_free_path_1e-16_ohm_m2": 6.62, "lowest_plasma_frequency_eV": 5.79, "highest_plasma_frequency_eV": 7.51, "resistivity_times_mean_free_path_along_best_axis_1e-16_ohm_m2": 5.7, "resistivity_times_mean_free_path_along_worst_axis_1e-16_ohm_m2": 9.74}, "ground_state": {"method": "r²SCAN", "program": "dft", "energy_above_hull_meV_per_atom": 5, "magnetic_order": "none"}, "notes_on_the_results": {"notes": ["The plasma frequency is 7.51 eV in the ab plane and 5.79 along c, with a root mean square of 6.99.", "The resistivity times λ is 5.70 × 10⁻¹⁶ Ω m² in the ab plane and 9.74 along c, with a harmonic mean of 6.62."]}, "run_times": {"this_property": ["r²SCAN single point with band energies, 3 runs (5 atoms, 576 k-points): from 11 s (bands at 87 k-points) to 17 s (bands at 320 k-points) on 4 vCPUs (AMD EPYC), summing to 43 s.", "BoltzTraP2, band interpolation and Boltzmann transport, 2 runs (5 atoms, 8 bands): 14 s (212 irreducible k-points) and 15 s (87 irreducible k-points) on 4 vCPUs (AMD EPYC).", "Together these used 4.8 vCPU-minutes."]}}